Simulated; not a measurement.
{"formula": "Fe2TeO6", "space_group": "P4_2/mnm", "property": "vacancy", "of": {"defect": "Te vacancy", "charge": 0}, "method": {"name": "r²SCAN+U (U = 2.5 eV on Fe) supercell, relaxed in a fixed cell", "program": "dft", "known_error": ""}, "notes": ["It is in an antiferromagnetic supercell of 90 atoms that repeats every 10.2 Å.", "No start put an electron or a hole on a chosen atom, so a lower state in which one is trapped may have been missed.", "In the compound the chemical potential of Te is at most its element's, and wherever it is lower, the vacancy costs less by as much.", "Only the neutral defect was calculated, though in a crystal with a gap a charged one may cost less.", "The values leave out spin–orbit coupling.", "The remaining notes are on the crystal's structure and ground state.", "In our tests on oxides, the gap in r²SCAN with a U missed measured ones by 0.5 eV on average, and was about as often too wide as too narrow.", "r²SCAN+U can choose the wrong magnetic order, or give one to a crystal that really has none."], "structure": {"cell": {"a": 4.618, "c": 9.126}, "sites": [["Fe", "4e", 0, 0, 0.3348], ["Te", "2a", 0, 0, 0], ["O", "4f", 0.2961, 0.2961, 0], ["O", "8j", 0.3077, 0.3077, 0.3396]], "relaxed_in": "r²SCAN+U (U = 2.5 eV on Fe)", "starting_structure": "a measured one from the Crystallography Open Database"}, "values": {"formation_energy_with_its_atom_put_in_its_element_eV": 10.26, "the_same_with_no_atom_moved_eV": 13.62, "element_as": "trigonal Te (space group P3_121)", "change_of_net_moment_muB": 2.0}, "ground_state": {"method": "r²SCAN+U", "program": "dft", "energy_above_hull_meV_per_atom": 0, "magnetic_order": "antiferromagnetic"}, "notes_on_the_results": {"notes": ["Relaxing moves the nearest atoms: 6 O by between 0.81 Å inwards and 0.24 Å outwards. That counts only the distance from the site, and the whole move is up to 1.81 Å. The distances that shorten by 0.4 Å or more, to under 3.6 Å, are 1 O–O from 2.73 to 1.34 Å, 1 O–O from 2.93 to 1.35 Å, 1 Fe–O from 3.59 to 2.95 Å, 1 Fe–O from 4.69 to 3.09 Å, 1 Fe–O from 4.59 to 3.12 Å, 1 O–O from 2.73 to 2.26 Å and 4 more, which may include new bonds.", "The crystal's gap in r²SCAN+U is 2.25 eV, and the vacancy leaves 2.0 electrons in it, about 0.4 eV above the valence band, and 2.0 empty states in it, about 1.3 eV above the valence band. Further filled levels lie up to about 0.3 eV above the valence band.", "A learned potential (PET-OMat) gave DFT its first guess. It also pushed the atoms around this vacancy to look for other minima, and the lowest that it reached in that way led DFT to the form that counts. Such a search can miss a still lower one. Eight further starting structures for DFT had a new bond or two between the vacancy's anions, or one anion moved into the empty site. Those gave no clearly lower form. Also relaxed: the same site from a starting structure with an anion in the empty site, 0.19 eV higher (its largest move is O's 1.82 Å, its shortest new contact is O–O at 1.34 Å and its highest filled level lies about 0.4 eV above the valence band); the same site from a starting structure with bonded anions, 0.46 eV higher (its largest move is O's 1.58 Å, its shortest new contact is O–O at 1.21 Å and its highest filled level lies about 0.4 eV above the valence band); the same site from a starting structure with bonded anions, 0.51 eV higher (its largest move is O's 1.34 Å, its shortest new contact is O–O at 1.31 Å and its highest filled level lies about 0.6 eV above the valence band); the same site from a starting structure with bonded anions, 0.58 eV higher; the same site from a starting structure with bonded anions, 0.88 eV higher; the same site from a starting structure with bonded anions, 0.90 eV higher; the same site from a starting structure with bonded anions, 1.51 eV higher; the same site from the undistorted crystal, 2.50 eV higher."]}, "run_times": {"this_property": ["The learned potential PET-OMat, relaxations of a supercell with a vacancy (89 atoms, 1 defect position): 76 s on 16 vCPUs (AMD EPYC).", "r²SCAN+U relaxation in a fixed cell, 11 runs (8 k-points, spin-polarised): from 90 s (90 atoms, 5 steps) to 6.7 min (89 atoms, 22 steps) on 16 vCPUs (AMD EPYC), summing to 47 min.", "r²SCAN+U single point, 2 runs (18 atoms, spin-polarised): 17 s (40 k-points) and 34 s (90 k-points) on 4 vCPUs (AMD EPYC).", "r²SCAN+U single point, 2 runs (89 atoms, spin-polarised): 96 s (18 k-points) and 2.8 min (8 k-points) on 16 vCPUs (AMD EPYC).", "Together these used 14 vCPU-hours.", "Its runs, timed or not, include those on the perfect crystal, but not any shared ones behind its element's energy."]}}